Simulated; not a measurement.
{"formula": "CaNi2As2", "space_group": "I4/mmm", "property": "core-level shift in X-ray photoemission", "of": {"line": "Ni 2p", "reference": "NiAl, in space group 221"}, "method": {"name": "r²SCAN without spin–orbit coupling, with a core electron lifted to the Fermi level on one atom in a supercell of 40 atoms, and the valence electrons relaxed (ΔSCF). Our own script subtracts the reference crystal's result", "program": "VASP 6.6.1", "known_error": "In our tests on 43 lines of metals it missed the measured shifts by 0.3 eV on average, and Pd's and Pt's in intermetallics were about 0.6 too high."}, "notes": ["A positive shift is a higher binding energy than the reference's. The initial-state part is from the level's depth in the ground state, and the screening part is positive where the hole is screened less well than in the reference. Satellites, vibrations and surfaces are left out.", "The level's depth is from the crystal's own cell, and the screening part from two runs of the supercell with the same settings, with the hole and without. There the hole's atom is a species of its own, and the others may have softer PAW files.", "The reference was calculated at its measured structure."], "structure": {"cell": {"a": 4.055, "c": 9.935}, "sites": [["Ca", "2a", 0, 0, 0], ["Ni", "4d", 0, 0.5, 0.25], ["As", "4e", 0, 0, 0.3678]], "relaxed_in": "r²SCAN", "starting_structure": "a calculated one from the Materials Project"}, "values": {"binding_energy_from_the_fermi_level_eV": 852.44, "binding_energy_shift_eV": -0.36, "initial_state_part_eV": -0.26, "screening_part_eV": -0.11, "counted_from": "the Fermi level", "reference_counted_from": "the Fermi level"}, "ground_state": {"method": "r²SCAN", "program": "our DFT code", "energy_above_hull_meV_per_atom": 0, "magnetic_order": "none"}, "run_times": {"this_property": ["VASP, r²SCAN ground state with its core levels, 2 runs: 33 s (2 atoms, 8,788 k-points) and 42 s (5 atoms, 1,125 k-points) on 16 vCPUs.", "VASP, r²SCAN ΔSCF core-level binding energy from a ground state and a core-hole run, 2 runs: 3.7 min (32 atoms, 4×4×4 k-mesh) and 10 min (40 atoms, 32 k-points) on 16 vCPUs.", "Together these used 4.0 vCPU-hours.", "Its runs, timed or not, include those on its reference."]}}